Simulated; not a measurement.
{"formula": "CoNi", "space_group": "C2", "property": "magnetic moments under pressure", "method": {"name": "r²SCAN, from cells of slightly less and more volume with the shape and atoms relaxed, at 0 K", "program": "dft", "known_error": "In our tests of r²SCAN on three strongly magnetic metals, the net moment's fall with pressure was within 12% of the measured one in two of them, but three times too small in YFe₂, and in 29 crystals whose d ln m/d ln V was 1 or more, another meta-GGA found no magnetic order in half, and typically differed by a factor of two in the rest."}, "notes": ["The remaining notes are on the crystal's structure and ground state.", "r²SCAN puts the magnetic metals Cr, Fe and Co too low in energy beside many of their compounds, so one that has been made can seem unstable, most of all where that element is among its competing phases.", "r²SCAN can give a metal moments that are too large, or that the real one lacks, and can choose the wrong order."], "values": {"log_moment_slope_with_log_volume": 0.52, "hydrostatic_bulk_modulus_GPa": 222}, "structure": {"cell": {"a": 7.398, "b": 4.285, "c": 4.716, "beta": 121.81}, "sites": [["Co", "2a", 0, 0, 0], ["Co", "4c", 0.1662, 0.6688, 0.4975], ["Ni", "2b", 0, 0.1699, 0.5], ["Ni", "4c", 0.1677, 0.5002, 0.0026]], "relaxed_in": "r²SCAN", "starting_structure": "a calculated one from the Alexandria database"}, "ground_state": {"method": "r²SCAN", "program": "dft", "energy_above_hull_meV_per_atom": 34, "magnetic_order": "ferromagnetic"}, "notes_on_the_results": {"notes": ["With 2% less and more volume (steps of 0.02 in ln V), and the shape and atoms relaxed, in the same magnetic order, the pressure changes by +4.66 and −4.23 GPa, which is a bulk modulus of 222 GPa. Each 1% of volume changes a by 0.32%, b by 0.34% and c by 0.36%, and the angles too.", "The integral of the spin density's size, which is 1.52 μB per atom, changes by −1.06% when squeezed and by +1.00% when stretched, so d ln m/d ln V is 0.52. The net moment changes by −0.022 and +0.021 μB per formula unit.", "The remaining notes are on the crystal's structure and ground state.", "The crystal lies 34 meV per atom above another structure of this formula, one from our own calculations in space group Pmma."]}, "run_times": {"this_property": ["r²SCAN relaxation in a fixed cell, 9 runs (6 atoms, 1,344 k-points, spin-polarised): from 25 s (1 step) to 96 s (3 steps) on 16 vCPUs, summing to 8.8 min."]}}